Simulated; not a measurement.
{"formula": "CaAl4O7", "space_group": "C2/c", "property": "the cohesive energy", "method": {"name": "diffusion Monte Carlo on cohesion, starting from the crystal as relaxed in r²SCAN", "program": "QMCPACK 4.4.0; Quantum ESPRESSO 7.5", "as_run": ["QMCPACK calculated the energy by diffusion Monte Carlo, with the nodes of LDA's orbitals, for the structure that r²SCAN relaxed, and moved no atom."], "by_quantity": ["cohesive energy: diffusion Monte Carlo"], "in_general": "Fixed-node diffusion Monte Carlo on LDA's orbitals with ccECP pseudopotentials, extrapolated from two supercells and two time steps, without vibrations or spin–orbit coupling. In our tests this set-up missed twelve simple crystals' measurements without zero-point energy (Goldzak et al., 2022) by 0.05 eV per atom on average and 0.12 at most. r²SCAN's average was 0.06. This set-up missed some compounds of Ti or later groups' metals by up to 0.8. Quantum ESPRESSO gives the crystal's orbitals and size corrections, and QMCPACK its energy. The free atoms are QMCPACK's on PySCF's orbitals, or PySCF's alone for H, Li, Be, Na and Mg. Our own scripts extrapolate the energies.", "caveats": ["The error is that of the walks' statistics and of the extrapolation from two supercells to an endless crystal, with an allowance for the fixed nodes and the pseudopotentials. That allowance, 0.06 eV per atom, mostly cancels between two forms of one formula. But a run scatters by about 0.02, or about its statistical error where that is larger, and such scatter doesn't cancel."]}, "notes": ["QMCPACK calculated the energy by diffusion Monte Carlo, with the nodes of LDA's orbitals, for the structure that r²SCAN relaxed, and moved no atom.", "The error is that of the walks' statistics and of the extrapolation from two supercells to an endless crystal, with an allowance for the fixed nodes and the pseudopotentials. That allowance, 0.06 eV per atom, mostly cancels between two forms of one formula. But a run scatters by about 0.02, or about its statistical error where that is larger, and such scatter doesn't cancel. The statistical error is a chosen aim, which longer walks would lower."], "structure": {"cell": {"a": 12.855, "b": 8.876, "c": 5.449, "beta": 106.51}, "sites": [["Ca", "4e", 0, 0.1937, 0.25], ["Al", "8f", 0.1204, 0.4405, 0.7442], ["Al", "8f", 0.1632, 0.0861, 0.8038], ["O", "4e", 0, 0.4681, 0.25], ["O", "8f", 0.1152, 0.0532, 0.0689], ["O", "8f", 0.1185, 0.2549, 0.6489], ["O", "8f", 0.1929, 0.4436, 0.0808]], "relaxed_in": "r²SCAN", "starting_structure": "a measured one from the Crystallography Open Database"}, "values": {"cohesive_energy_by_diffusion_Monte_Carlo_in_eV_per_atom": 6.34, "correction_by_diffusion_Monte_Carlo_to_the_cohesive_energy_in_eV_per_atom": 0}, "notes_on_the_results": {"notes": ["Cohesive energy by diffusion Monte Carlo: 6.34 ± 0.08 eV per atom, from free atoms with the same pseudopotentials, without zero-point motion.", "r²SCAN itself gives 6.34 eV per atom, so the correction by diffusion Monte Carlo is 0.00 ± 0.08.", "The walks were in supercells of 24 and 72 atoms at a time step of 0.025 Ha⁻¹, and in the smaller at 0.05 too. Their cohesive energies were first corrected in LDA, by +0.025 and +0.001 eV per atom for their k-points, and by −0.274 and −0.091 for their size, after Kwee, Zhang and Krakauer (2008). The extrapolation to an endless crystal then changes the larger's by +0.037, and that to no time step by −0.069. The walks' statistics alone give an error of 0.021. In our tests this set-up bound four binary compounds of Mg or Al too weakly, by 0.05 to 0.12 eV per atom, so the cohesive energy of CaAl₄O₇ may be too low by about that much."], "on_the_method": {"caveats": ["The walks' statistics alone give an error of 0.021. In our tests this set-up bound four binary compounds of Mg or Al too weakly, by 0.05 to 0.12 eV per atom, so the cohesive energy of CaAl₄O₇ may be too low by about that much."], "uncertainty_of_the_calculation": {"cohesive energy": "0.08 eV per atom"}}}, "run_times": {"this_calculation": ["Quantum ESPRESSO, LDA ground states without and with the KZK finite-size correction (24 atoms, 4×4×4 k-mesh, 420 Ry cutoff): 13 min on 32 vCPUs (AMD EPYC)."]}}